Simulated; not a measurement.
{"formula": "TiS3", "space_group": "P2_1/m", "property": "the optical frequencies, with the atoms that move in each", "method": {"name": "lattice dynamics at Γ, starting from the crystal as relaxed in r²SCANh", "program": "our DFT code", "run_in": "r²SCANh", "as_run": ["Our DFT code calculated the vibrations at Γ by perturbation theory in r²SCANh, for the relaxed crystal. The force constants come from a coarser k-mesh than usual, and are corrected by the change that r²SCAN shows between the two."], "in_general": "The harmonic frequencies at the zone centre of the primitive cell are calculated in the ground state's own method and magnetic order, for a metal or an insulator. They leave out the longitudinal shift, anharmonicity and the rest of the zone, so they can't show that a crystal is stable. Against 15 or more crystals' measurements, r²SCAN's and HSE06's highest frequency was typically 2 or 3% off, more if soft. Our DFT code gives the force constants, or VASP the forces on displaced atoms, from which our own scripts take them. The scripts impose the crystal's symmetry and the acoustic sum rule, and find the modes."}, "notes": ["Our DFT code calculated the vibrations at Γ by perturbation theory in r²SCANh, for the relaxed crystal. The force constants come from a coarser k-mesh than usual, and are corrected by the change that r²SCAN shows between the two."], "structure": {"cell": {"a": 5.028, "b": 3.409, "c": 9.038, "beta": 97.49}, "sites": [["Ti", "2e", 0.2154, 0.25, 0.3518], ["S", "2e", 0.0256, 0.25, 0.8146], ["S", "2e", 0.6229, 0.25, 0.8153], ["S", "2e", 0.7386, 0.25, 0.4518]], "relaxed_in": "r²SCANh", "starting_structure": "a measured one from the Crystallography Open Database"}, "values": {"lowest_optical_vibration_at_Γ_in_cm⁻¹": 84, "highest_vibration_at_Γ_without_the_longitudinal_shift_in_cm⁻¹": 588}, "notes_on_the_results": {"notes": ["Optical vibrations at Γ in cm⁻¹, each with the element that has the largest share of its kinetic energy: 84 (83% S), 90 (100% S), 97 (100% S), 105 (93% S), 116 (71% S), 120 (67% S), 171 (73% S), 201 (97% S), 218 (98% S), 233 (99% S), 269 (70% Ti), 281 (65% Ti), 295 (96% S), 304 (86% S), 307 (55% S), 310 (82% S), 327 (57% Ti), 378 (53% Ti), 410 (51% Ti), 584 (98% S), 588 (98% S). In a polar crystal these are the transverse frequencies.", "Each element's frequency in cm⁻¹, if one of its atoms moved in every primitive cell, all in step, with the other atoms held, as a root mean square over sites and directions: Ti 269 and S 281. That leaves out the forces between an atom and its own copies, the nearest 3.4 Å away, so an atom that moved alone could be far faster. The root mean square of all the frequencies at Γ, with the three acoustic ones as zero, is 278 cm⁻¹."]}, "run_times": {"this_calculation": ["Our DFT code, r²SCANh DFPT Γ-point phonons with their ground state (8 atoms, 40 k-points): 7.2 min on 16 vCPUs (AMD EPYC).", "Our DFT code, r²SCAN DFPT Γ-point phonons with their ground state, 2 runs (8 atoms): 38 s (40 k-points) and 1.8 min (252 k-points) on 16 vCPUs.", "Together these used 2.6 vCPU-hours."]}}